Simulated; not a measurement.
{"formula": "La2MgGa2", "space_group": "P4/mbm", "property": "orbital make-up of the electronic states", "method": {"name": "r²SCAN, with Löwdin's projections of the states", "program": "our DFT code", "known_error": "In our tests on 61 crystals, our DFT code and VASP agreed within 0.05 eV on a centre and 1 point on a share nine times in ten, but another choice of orbitals often changes a share by 10 to 60% of itself, and typically moves a centre by 0.1 eV, or by 0.3 for an early metal's d and 0.7 for a metal's p."}, "notes": ["Our DFT code projects the states on free atoms' orbitals, made orthogonal by Löwdin's method, and our own script averages over energy, so counts and shares are approximate.", "A shell's centre is the mean energy of the middle 80% of its filled states, over all its element's atoms, and its marks are the means around their 10% and 90% points. Its count includes its share of the bonds, so a formally empty shell has one too.", "Energies are from the Fermi level, and states are counted down to −12 eV, or −17 for La 5d, Ga 4s and Ga 4p. A shell may have gaps between its marks, so its centre is a mean and needn't be a level. Weight in a distant band can pull a mark far out, and the centre too.", "Densities of states are of both spins, and are converged to about 5%, except beside narrow peaks and in dips. Those at the Fermi level are averaged over about 0.1 eV, so beside a steep edge they take in its tail.", "The rest of the states lies in shells that aren't named, such as most elements' outer s, or in no orbital, as between the atoms. Most metals' empty p shells aren't projected on, so their neighbours' counts and shares take in part of that weight.", "The d shell of La is wide enough to take in part of the neighbours' states, so its weight in the filled states and at the Fermi level can be too high.", "The f shell of La is empty in the free atom, so its count is mixed in from other states, and its weight in the filled states and at the Fermi level depends much on the projection."], "values": {"filled_shells": {"La 5d": {"electrons_per_atom": 2.2, "centre_eV": -1.38, "lower_mark_eV": -5.3, "upper_mark_eV": -0.2}, "La 4f": {"electrons_per_atom": 0.1, "centre_eV": -0.82, "lower_mark_eV": -3.4, "upper_mark_eV": -0.1}, "Ga 4s": {"electrons_per_atom": 1.2, "centre_eV": -5.78, "lower_mark_eV": -7.0, "upper_mark_eV": -3.2}, "Ga 4p": {"electrons_per_atom": 2.4, "centre_eV": -1.38, "lower_mark_eV": -4.5, "upper_mark_eV": -0.2}}, "states_at_the_fermi_level_per_eV_per_atom": 1.16, "mean_states_per_eV_per_atom_in_ranges_from_the_fermi_level": {"−1.5 to 0 eV": 0.93, "−0.3 to 0 eV": 1.32, "0 to 0.3 eV": 0.89, "0 to 1.5 eV": 0.51}, "shares_at_the_fermi_level_percent": {"La 5d": 46, "Ga 4p": 38, "La 4f": 4, "Ga 4s": 1, "the rest": 11}, "states_at_the_fermi_level_per_eV_per_atom_of_its_element": {"La 5d": 1.33, "La 4f": 0.12, "Ga 4s": 0.026, "Ga 4p": 1.11}}, "structure": {"cell": {"a": 7.65, "c": 4.629}, "sites": [["La", "4g", 0.1737, 0.6737, 0], ["Mg", "2b", 0, 0, 0.5], ["Ga", "4h", 0.3772, 0.8772, 0.5]], "relaxed_in": "r²SCAN", "starting_structure": "a calculated one from the Alexandria database"}, "ground_state": {"method": "r²SCAN", "program": "our DFT code", "energy_above_hull_meV_per_atom": 55, "magnetic_order": "none"}, "notes_on_the_results": {"notes": ["Within 1.5 eV of the Fermi level the density of states, per eV and atom and averaged over about 0.1 eV, is highest (1.39) at −0.20 eV. It stays above half of that from −1.18 to +0.23 eV. Within 1.5 eV of the Fermi level it is lowest (0.27) at +1.00 eV."]}, "run_times": {"this_property": ["Our DFT code, r²SCAN single point with density of states (10 atoms, 200 k-points, 1,134-point k-mesh for the density of states): 22 s on 16 vCPUs (AMD EPYC)."]}}